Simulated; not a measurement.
{"film": "amorphous In–Ga–Zn oxide (In:Ga:Zn = 2:3:1)", "defect": "one H in an oxygen vacancy", "method": "Plane-wave PAW DFT in VASP 6.6.1, with the potentials In_d, Ga_d_GW, Zn, O and H, at 450 eV, in a periodic amorphous cell of about 72 metal atoms, made self-consistent at the one k-point (¼, ¼, ¼). Each run begins with a rough one in PBEsol, which in a charged cell gives a BRMIX warning, as it starts from neutral atoms. Every run is a single point at a structure that r²SCAN relaxed in our DFT code, in a cell that a learned potential had quenched. A defect's structure is a minimum from a search about one site. It needn't be the lowest there, nor its charge the stable one. The cell has one defect for about 100 O, and a uniform background cancels any charge. Its O are matched to the perfect film's by the least movement, which also names any vacant site, and a distance from the defect is from the nearest of that site and its H. r²SCAN and LAK are meta-GGAs, and HSE06 is a screened hybrid. A quadrupole coupling, as NMR sees it, is C_Q = eQV_zz/h, where V_zz is the largest principal value in size of the electric field gradient at the nucleus, with the atoms at rest and no spin. η is that tensor's asymmetry, from 0 to 1, and near 1 the sign of C_Q means little. Q is 2.85783 for ²H, −25.58 for ¹⁷O, 772 for ¹¹⁵In, 107 for ⁷¹Ga and 122 for ⁶⁷Zn, in mb (Pyykkö, Mol. Phys. 116, 1328, 2018), the last good to 8%. The cores are frozen, so their polarisation is left out. The atoms described are any H, any hydroxyl's O, the nearest metal to any H on metal and, where electrons are trapped, the nearby metal or pair of metals whose spheres gain most s electrons in r²SCAN. Beside an H, those must also match the metals that hold the electrons in our DFT code. If that leaves no O or no metal, the most changed one is added, which is that within 4 Å whose 1s level the defect moves most, up or down. In, Ga and Zn count as bonded to O within 2.65, 2.35 and 2.5 Å, and to H within 2.45, 2.2 and 2.25, and H to O within 1.3.", "film's_making": "The film is modelled by 8 cubic, periodic and stoichiometric cells of 174 atoms, with no surface and no hydrogen of their own. A learned potential cooled each from a melt, at 10 K/ps from 1,900 to 700 K, at no pressure. r²SCAN relaxed the cells to zero pressure, though a cube keeps a shear stress of about 1 GPa, and aged them: it put a vacancy (neutral, and +2) or a proton at each O, or a hydride beside each metal atom, relaxed, undid that and relaxed again, and kept any form that was over 0.04 eV lower with no O–O or metal–metal bond. A wider search can still find lower ones. A sputtered or ALD film isn't made so, and its structure may differ.", "known_errors": "Against PySCF's r²SCAN with all electrons in 11 small molecules, the gradients at In, Ga and Zn were on average 10 to 12% too small with the usual potentials, and 2 to 4% with semicore ones, which free the next s and p shells. With either they were about 4% too small at O, and 3% too large at H. In four cells of amorphous InGaZnO₄, semicore potentials raised In's by 10%, Ga's by 9% and Zn's by 4%. No value here is corrected for that. In five defects' cells with the usual potentials, a cutoff of 600 eV or four k-points moved an element's in r²SCAN by under 1% on average. No larger cell was tried, and no second code has repeated a film.", "lab_check": "Against seven measured couplings of Zn, Ga and O in crystalline oxides and hydroxides, r²SCAN's median miss was 20%, which misses our bar of 15%, LAK's 20% and HSE06's 18%. r²SCAN's were 20 to 26% too small at three Ga, 43% at the one Zn, and up to 17% too large at three O. With semicore potentials, which we tried afterwards, its median miss was 18%. We found none at In or H, or in a film.", "series": "Quadrupole couplings: single H atoms in oxygen vacancies in amorphous In–Ga–Zn oxide (In:Ga:Zn = 2:3:1)", "cell": {"name": "cell 1, site 167", "atoms_with_no_defect": "In24 Ga36 Zn12 O102", "side_Å": 13.03, "film's_density_g/cm³": 5.81}, "charge": "−1", "hydrogen_is": "H on metal", "metals_about_the_vacant_site_in_the_perfect_film": "InGa2Zn", "atoms_within_4_Å_of_the_defect_or_described_below,_by_their_numbers_in_this_cell,_xyz_in_Å": "the vacant site: 2.54 -0.59 2.90; H 173: 0.00 0.00 0.00; Zn 70: 2.42 -1.48 1.76; Ga 56: -1.08 -1.06 -0.21; Ga 32: 4.04 -1.16 3.65; O 73: 1.16 0.20 1.97; Ga 49: 2.46 1.43 2.41; Ga 46: -0.13 1.70 1.24; O 100: 0.93 2.24 -0.29; O 114: -0.23 -1.94 -1.67; O 159: -1.50 0.53 2.05; Zn 68: -0.05 -0.47 3.31; In 3: 2.47 0.94 -0.92; O 109: 3.30 1.95 3.89; O 129: -2.80 -0.24 -0.34; O 83: 1.04 -2.87 2.08; O 103: 3.92 -0.59 5.51; O 139: 2.83 -1.01 -0.20; O 120: -1.65 2.53 0.51; O 161: 3.51 1.52 0.88; O 160: 4.10 -2.88 1.30; O 145: -1.72 -2.67 0.42; O 84: 5.77 -0.31 3.42; Ga 34: 1.04 -1.38 -2.89; Ga 55: -3.03 1.34 0.71; O 72: 0.04 0.13 5.09; O 112: 1.86 0.23 -2.87; O 122: -1.90 0.68 -2.80; O 81: 4.83 -2.95 3.96; O 171: 1.00 2.68 2.48; In 14: 3.04 1.35 5.95; Ga 50: -3.12 -0.44 -2.13; Zn 65: 0.00 -3.76 -0.86; Ga 53: 4.44 -1.90 -0.22; Zn 69: -0.89 -3.17 2.13", "about_this_form": ["A wider search in r²SCAN has since found a lower form at this site and charge.", "Its H is bonded as at charge +1, and metals nearby trap the two further electrons. Except in Ga-rich films with no In, such forms nearly always lie over their site's form at +1 in HSE06, even with the Fermi level at the conduction edge."], "nuclei": [{"nucleus": "²H of atom 173", "is": "an H on metal", "neighbours_(and_how_many_O_each_metal_has)": "Ga at 1.53 Å (3 O), Ga at 2.10 Å (5 O); nearest O at 2.30 and 2.45 Å", "C_Q_MHz": {"r²SCAN": 0.089, "LAK": 0.093, "HSE06": 0.09}, "η": {"r²SCAN": 0.23, "LAK": 0.23, "HSE06": 0.24}}, {"nucleus": "¹⁷O of atom 83", "is": "the most changed O within 4 Å", "neighbours_(and_how_many_O_each_metal_has)": "Ga at 1.83 Å (4 O), Zn at 1.95 Å (4 O), Zn at 1.98 Å (4 O)", "from_the_defect_Å": 2.85, "in_the_perfect_film": "Ga at 1.88 Å (4 O), Zn at 1.96 Å (4 O), Zn at 2.09 Å (4 O), Zn at 2.11 Å (5 O)", "moved_from_there_Å": 0.25, "in_the_perfect_film_in_r²SCAN": {"C_Q_MHz": -2.12, "η": 0.82}, "C_Q_MHz": {"r²SCAN": 5.27, "LAK": 4.86, "HSE06": 5.49}, "η": {"r²SCAN": 0.21, "LAK": 0.24, "HSE06": 0.2}}, {"nucleus": "⁷¹Ga of atom 56", "is": "the nearest metal to an H on metal", "neighbours": "O at 1.84, 1.90 and 1.91 Å; H at 1.53 Å; nearest metal Ga at 2.87 Å", "from_the_defect_Å": 1.53, "in_the_perfect_film": "O at 1.88, 1.89, 1.94, 1.95 and 2.08 Å; nearest metal Ga at 2.94 Å", "moved_from_there_Å": 0.32, "in_the_perfect_film_in_r²SCAN": {"C_Q_MHz": 16.2, "η": 0.45}, "C_Q_MHz": {"r²SCAN": -37.6, "LAK": -37.7, "HSE06": -38.8}, "η": {"r²SCAN": 0.8, "LAK": 0.8, "HSE06": 0.79}}, {"nucleus": "⁷¹Ga of atom 32", "is": "a metal with a share of the trapped electrons", "neighbours": "O at 1.93, 1.95 and 1.99 Å; nearest metal Zn at 2.51 Å", "from_the_defect_Å": 1.77, "in_the_perfect_film": "O at 1.88, 1.89, 1.94, 1.99 and 2.11 Å; nearest metal Ga at 2.98 Å", "moved_from_there_Å": 0.22, "s_electrons_gained_in_r²SCAN": 0.21, "in_the_perfect_film_in_r²SCAN": {"C_Q_MHz": -9.3, "η": 0.83}, "C_Q_MHz": {"r²SCAN": -26.6, "LAK": -28.2, "HSE06": -28.3}, "η": {"r²SCAN": 0.11, "LAK": 0.1, "HSE06": 0.1}}], "other_atoms_within_4_Å": {"columns": "the atom (and its neighbours), its distance from the defect in Å, C_Q in MHz in the perfect film in r²SCAN, the same here in r²SCAN, LAK and HSE06, and η here in r²SCAN", "rows": ["Zn 70 (4 O) 1.46 -26.3 6.3 6.9 6.9 0.27", "O 73 (Ga2Zn2, was InGa2Zn) 1.84 3.57 2.74 2.58 2.80 0.65", "Ga 49 (4 O) 2.08 14.6 -25.0 -25.4 -26.1 0.94", "Ga 46 (5 O and 1 H, was 5 O) 2.10 -17.0 21.0 21.2 21.6 0.39", "O 100 (InGa2) 2.45 5.00 6.40 5.96 6.60 0.40", "O 114 (Ga2Zn) 2.57 4.23 3.16 2.99 -3.32 1.00", "O 159 (InGa2Zn, was InGa3) 2.59 -2.59 4.39 4.03 4.62 0.93", "Zn 68 (4 O, was 5 O) 2.63 17.8 34.8 35.5 35.2 0.47", "In 3 (5 O, was 6 O) 2.80 106 166 163 173 0.22", "O 109 (In2Ga) 2.83 4.12 5.65 5.31 5.87 0.35", "O 129 (Ga3) 2.83 5.14 5.11 4.78 5.31 0.78", "O 103 (InGa2) 2.95 4.21 3.10 2.86 3.35 0.61", "O 139 (InGaZn) 3.01 5.03 4.43 4.12 4.62 0.91", "O 120 (Ga2Zn) 3.06 4.69 5.10 4.63 5.33 0.38", "O 161 (InGa2) 3.07 5.74 5.33 4.94 5.55 0.82", "O 160 (Ga2Zn, was Ga3) 3.20 4.31 4.54 4.34 4.69 0.94", "O 145 (InGaZn2) 3.20 4.28 4.57 4.35 4.71 0.73", "O 84 (InGaZn) 3.28 5.26 5.56 5.24 5.71 0.39", "Ga 34 (4 O) 3.37 16.2 -14.4 -14.4 -15.1 0.82", "Ga 55 (5 O) 3.39 -21.2 -28.7 -28.8 -29.9 0.72", "O 72 (Ga2Zn, was InGaZn) 3.40 -4.77 5.00 4.71 5.18 0.28", "O 112 (In2GaZn, was InGaZn) 3.42 3.81 3.48 3.15 3.67 0.35", "O 122 (Ga2) 3.45 -5.10 -5.12 -4.76 -5.33 0.87", "O 81 (Ga2Zn2) 3.46 -3.05 -3.23 -3.14 -3.34 0.41", "O 171 (Ga3) 3.64 5.88 5.04 4.76 5.17 0.88", "In 14 (6 O) 3.64 -183 -164 -162 -172 0.73", "Ga 50 (4 O) 3.80 22.4 17.1 17.0 17.7 0.82", "Zn 65 (5 O) 3.86 -16.8 18.4 18.8 19.0 0.93", "Ga 53 (5 O, was 4 O) 3.88 -11.9 -12.0 -12.1 -12.5 0.52", "Zn 69 (4 O) 3.92 25.6 17.8 18.1 18.3 0.73"]}, "run_times": ["r²SCAN ground state, with core levels and field gradients, in VASP, 2 runs (174 atoms): 530 to 783 s each on 16 vCPUs (AMD EPYC, Intel Xeon).", "LAK ground state, with core levels and field gradients, in VASP (174 atoms): 940 s on 16 vCPUs (AMD EPYC).", "HSE06 ground state, with core levels and field gradients, in VASP (174 atoms): 3,237 s on 16 vCPUs (AMD EPYC)."]}